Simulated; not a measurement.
{"series": "Reduction of Sb(V) with 2 × L, at a net charge of −2, to Sb(III), with a proton for each electron", "what_changes": "the ligand L", "about": "These values are gathered from the members' own records, and the series may have further members that aren't given here. A pair of members is compared in the methods that have both. The methods disagree on it if two put it in opposite orders, each by more than any stated margin, and it's otherwise too close to tell if one is within that margin. Signs are counted likewise. A percentage is null where the mean size is within the margin. Agreement between methods doesn't show that they're right.", "quantities": [{"quantity": "standard potential against the hydrogen electrode, in V, with no outer waters", "methods_and_checks": ["Single points in def2-TZVPD and SMD water, with any CCSD(T) in a local approximation (DLPNO) and near its basis limit, on B3LYP-D4's structures and vibrations of the lowest forms that a learned potential proposed, at 25 °C. Each species' form was chosen by ωB97M-V, allowing for outer waters, and so needn't be its lowest without them, or in another method. Against 76 potentials that were measured, or follow from measured constants, ωB97M-V's values with no outer waters were 0.47 V off on average (83% of their mean size), with a mean error of +0.43. The other methods' average misses were: PBE0-D3(BJ) 0.36, r²SCAN-D4 0.27, LC-ωPBE-D3(BJ) 0.44, CCSD(T) 0.29 (on 12). Between like-charged cases that differ only in the ion or the ligand, the 104 changes were off by 29% of their measured mean size, and 99% of the 83 of 0.2 V or more had the right sign. Within one oxidation state, the 46 changes were off by 18% of their measured mean size, and 100% of the 35 of 0.2 V or more had the right sign. The check of ωB97M-V, whose marks were 0.3 V, 50% and 85%, was missed."], "members": [{"member": "chloride", "note": "[SbOCl₂(OH)₃]²⁻ + 2 H⁺ + 2 e⁻ ⇌ [SbCl₂(OH)₃]²⁻ + H₂O.", "ωB97M-V": 0.96, "PBE0-D3(BJ)": 0.95, "r²SCAN-D4": 0.81, "LC-ωPBE-D3(BJ)": 0.88, "CCSD(T)": 0.9}, {"member": "fluoride", "note": "[SbOF₂(OH)₃]²⁻ + 2 H⁺ + 2 e⁻ ⇌ [SbF₂(OH)₃]²⁻ + H₂O. Its record lists a doubt.", "ωB97M-V": 0.43, "PBE0-D3(BJ)": 0.46, "r²SCAN-D4": 0.32, "LC-ωPBE-D3(BJ)": 0.36, "CCSD(T)": 0.32}], "agreement": {"margin": 0.05, "all methods": {"on_each_member's_sign": {"agree": 2, "disagree": 0}, "on_each_pair's_order": {"agree": 1, "disagree": 0}}, "PBE0-D3(BJ) against ωB97M-V": {"on_each_member's_sign": {"agree": 2, "disagree": 0}, "on_each_pair's_order": {"agree": 1, "disagree": 0}, "mean_difference": 0.01, "mean_absolute_difference_as_percent_of_the_mean_size": 2.9, "mean_absolute_difference_in_changes_between_members_as_percent_of_their_mean_size": 7.5}, "r²SCAN-D4 against ωB97M-V": {"on_each_member's_sign": {"agree": 2, "disagree": 0}, "on_each_pair's_order": {"agree": 1, "disagree": 0}, "mean_difference": -0.13, "mean_absolute_difference_as_percent_of_the_mean_size": 18.7, "mean_absolute_difference_in_changes_between_members_as_percent_of_their_mean_size": 7.5}, "LC-ωPBE-D3(BJ) against ωB97M-V": {"on_each_member's_sign": {"agree": 2, "disagree": 0}, "on_each_pair's_order": {"agree": 1, "disagree": 0}, "mean_difference": -0.075, "mean_absolute_difference_as_percent_of_the_mean_size": 10.8, "mean_absolute_difference_in_changes_between_members_as_percent_of_their_mean_size": 1.9}, "CCSD(T) against ωB97M-V": {"on_each_member's_sign": {"agree": 2, "disagree": 0}, "on_each_pair's_order": {"agree": 1, "disagree": 0}, "mean_difference": -0.085, "mean_absolute_difference_as_percent_of_the_mean_size": 12.2, "mean_absolute_difference_in_changes_between_members_as_percent_of_their_mean_size": 9.4}}}]}